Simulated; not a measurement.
{"formula": "Tl2AgNp3S8", "space_group": "Cm", "property": "band gap", "method": {"name": "HSE06, without phonons or spin–orbit coupling", "program": "dft", "known_error": "We have no test on such magnets, and in our tests on four magnetic dioxides of actinides HSE06 missed the measured gap by 0.3 eV on average."}, "notes": ["Whether the gap is direct is judged in the zone of the magnetic cell, which is twice as large as the crystal's primitive cell and folds its bands.", "Spin–orbit coupling, which is left out, may narrow or close this gap.", "In our tests on 202 insulators with thallium, it took 0.15 eV off the gap in the median, and up to 1.0.", "HSE06 with spin–orbit coupling isn't set up here for magnets.", "The remaining notes are on the crystal's structure and ground state.", "A partly filled 5f shell has several states in r²SCAN, and a calculation can end in one that is up to 0.1 eV per atom above the lowest, with another gap and another ranking of the magnetic orders. An order of the 5f electrons can distort a crystal far more here than it really does: in our tests it strained a cubic one by 3.5%.", "The ground state's moments on neptunium are the spins alone, without the orbital moments that spin–orbit coupling brings. The real moments on neptunium, and their order, may be quite different, or they may vanish.", "r²SCAN puts the filled 5f levels of neptunium too high and the empty ones too low, so the real gap may be much wider than r²SCAN's.", "The ground state's band edges weren't searched for again with spin–orbit coupling, so its gap with that may be too wide. The ground state's two gaps alone don't show whether spin–orbit coupling has inverted the bands.", "r²SCAN+rVV10 can choose the wrong magnetic order, or give one to a crystal that really has none."], "caution": "The crystal's structure or ground state is in some doubt; see the notes after the results.", "values": {"band_gap_eV": 0.6, "gap_type": "indirect", "least_direct_gap_eV": 0.65, "band_gap_with_spin_orbit_eV": null}, "structure": {"cell": {"a": 13.904, "b": 7.78, "c": 7.634, "beta": 106.74}, "sites": [["Tl", "2a", 0, 0, 0], ["Tl", "2a", 0.3426, 0, 0.9982], ["Ag", "2a", 0.4527, 0, 0.5101], ["Np", "2a", 0.9301, 0, 0.4852], ["Np", "4b", 0.1809, 0.2518, 0.4771], ["S", "2a", 0.1283, 0, 0.6807], ["S", "2a", 0.2059, 0, 0.258], ["S", "2a", 0.6541, 0, 0.6915], ["S", "2a", 0.7376, 0, 0.2795], ["S", "4b", 0.3772, 0.2385, 0.6696], ["S", "4b", 0.4823, 0.2477, 0.2879]], "relaxed_in": "r²SCAN+rVV10", "starting_structure": "a calculated one from the Alexandria database"}, "ground_state": {"method": "r²SCAN+rVV10", "program": "dft", "energy_above_hull_meV_per_atom": 120, "band_gap_eV": 0.14, "band_gap_with_spin_orbit_eV": 0.11, "magnetic_order": "antiferromagnetic", "kind_of_order_is_decided_in_this_method": false}, "notes_on_the_results": {"notes": ["The remaining notes are on the crystal's structure and ground state.", "The crystal's relaxation began in space group R3m with 14 atoms in the primitive cell, and didn't keep that symmetry.", "The magnetic order is undecided, since a start with parallel spins from this structure ends lower.", "Relaxed from the crystal's structure, a start with parallel spins ends as low or lower, so the magnetic order is in doubt."]}, "run_times": {"this_property": ["HSE06 single point with band energies, 4 runs (28 atoms, 12 k-points, spin-polarised): from 29 min to 54 min (both of those: bands at 6 k-points) on 32 vCPUs (Intel Xeon), summing to 2.8 h.", "PBEsol+U single point, 2 runs (28 atoms, 4 k-points, spin-polarised): 1.7 to 7.4 min each on 4 vCPUs (Intel Xeon).", "PBEsol+U search for the lowest filling of the orbitals (28 atoms, 4 k-points, spin-polarised, light settings): 19 min on 4 vCPUs (Intel Xeon).", "Together these used 92 vCPU-hours."]}}